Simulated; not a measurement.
{"property": "adsorption energy", "adsorbate": "CF2", "adsorbate_name": "difluorocarbene", "adsorbate_formula": "CF2", "surface": "bare α-Al₂O₃(0001)", "series": ["Adsorption of CFx on bare α-Al₂O₃(0001), changing the number of F", "Adsorption of CF2 on bare oxides, changing the oxide", "Adsorption of CF2 on bare Al₂O₃, changing its form and face", "Adsorption of CF2 on α-Al₂O₃(0001), changing how the surface is ended"], "definition": "The energy of the slab with one adsorbate, less those of the relaxed clean slab and the free adsorbate, so that a negative one means binding. It has no zero-point, thermal or spin–orbit term.", "method": "Plane-wave PAW DFT, with a dipole correction and Gaussian smearing of 0.01 eV, extrapolated to none. r²SCAN+rVV10 relaxed the slabs at a cutoff of 570 eV with the Γ point. rev-vdW-DF2, RPBE-D3, HSE06-D3 and ωB97M-V are self-consistent single points on those structures, at 510 eV (570 for ωB97M-V). D3 is the dftd3 library's, with zero damping for RPBE and Becke–Johnson damping for HSE06. The free adsorbate is in a box, at Γ. The DFT code's cutoffs are the middle of a smooth edge, and its single points have its search for lower electronic states. The slab's runs have no spin, and that with the adsorbate was tested for a magnetic state.", "slab": "The slab was cut from the bulk crystal, with 4 Al–O₃–Al layers, of which the lowest is held. Its back is bare and relaxed. Its cell has 56 Al and 84 O, and one adsorbate on one side, which is 0.73 per nm².", "search": "The learned potential PET-MAD with D3 proposed poses from 80 starts and 24 further moves, and a second search proposed other sites for a product. DFT took a few steps in 9 trials, and went on to relax 4. The search was for the whole molecule, and didn't look for its reactions, whose products may lie much lower. Starts were put in contact, so a barrier may lie between the gas and a structure here.", "known_errors": "Against 25 measured energies of small molecules on bare MgO, TiO₂ and ZnO, r²SCAN+rVV10 passed our check. It missed them by 0.12 eV on average (20% of their mean), always binding too strongly, and changes between like cases by 0.08 eV (23%). The other methods' errors in the energies were 9% in rev-vdW-DF2, 17% in RPBE-D3, 24% in HSE06-D3 and 19% in ωB97M-V. None of those adsorbates had F, so this case counts as unchecked. In 76 adsorptions of molecules on silicon and, less often, its oxide and nitride, mostly weak ones, the mean differences from our values corrected to CCSD(T) were 8% (0.05 eV) for r²SCAN+rVV10, 10% for rev-vdW-DF2, 12% for ωB97M-V, 15% for RPBE-D3 and 17% for HSE06-D3. In 70 random cases, two searches that were at least as thorough as this one differed by over 0.05 eV in five (by up to 1.2 eV, or about 50%), and in a sixth only one of them found a minimum with the molecule whole. So a lower structure is missed in a few per cent or more. In 25 cases, 1.3 to 2 times the area moved the energy by 0.02 eV on average (1%), and 0.19 at most. In 27 cases on nine crystalline faces, a slab half as thick again moved it by 0.01 eV on average (1%) and 0.08 at most, but on rutile TiO₂(110) the thickness moved it by up to 0.3 eV (12%).", "adsorption_energy_eV": {"r²SCAN+rVV10": -1.4, "rev-vdW-DF2": -1.27, "RPBE-D3": -1.15, "HSE06-D3": -1.24, "ωB97M-V": -1.07}, "agreement": "The 5 functionals agree on the sign. They span 0.33 eV, or 24% of r²SCAN+rVV10's value.", "lower_product_from_another_start": {"about": "So in r²SCAN+rVV10 the whole adsorbate is at best metastable. The barrier to this wasn't calculated and may be high, and other products may lie lower.", "binding": "It is split into CF (bonded to the surface's Al and O) and F (bonded to the surface's Al). Within the adsorbate 1 C–F bond opened. Within the slab 1 Al–O bond opened.", "energy_from_the_same_zero_eV": {"r²SCAN+rVV10": -2.63, "rev-vdW-DF2": -2.56, "RPBE-D3": -2.48, "HSE06-D3": -2.45, "ωB97M-V": -2.42}}, "in_r²SCAN+rVV10": {"geometry": {"about": "A bond here is a distance within 0.4 Å of the sum of two covalent radii, or 0.3 Å with H.", "binding": "Its C is bonded to 1 Al of the surface.", "bonds_to_the_surface": {"adsorbate C (which had bonds to 2 F) to surface Al (which had bonds to 3 O)": {"ang": [2.02], "bond_index_ICOBI": [0.56]}}, "height_of_its_lowest_C_over_the_outermost_Al_and_O_ang": 1.96, "its_most_changed_bonds_free_and_adsorbed_ang": {"C–F": [[1.305, 1.295], [1.305, 1.3]]}, "angles_free_and_adsorbed_deg": {"at its bonded C": [[104.5], [107.6]]}, "largest_move_in_the_slab_but_for_H_ang": {"Al": 0.31}, "shortest_distance_to_its_periodic_images_ang": 10.51}, "parts_of_the_energy_eV": {"straining_the_slab": 0.31, "straining_the_adsorbate": 0.02, "joining_the_two_in_those_shapes": -1.73}, "rVV10's_term_within_the_whole_eV": -0.17, "bader_charges_e": {"net_on_the_adsorbate's_atoms": -0.19, "at_its_closest_bonds_before_and_after": {"adsorbate C (which had bonds to 2 F)": [1.37, 1.17], "surface Al (which had bonds to 3 O)": [2.55, 2.56]}}, "dipole_of_the_free_adsorbate_debye": 0.68, "shift_of_the_vacuum_level_on_adsorption_eV": -0.1, "vibrations": {"about": "Harmonic and unscaled. The slab is fixed but for atoms bonded to the adsorbate (unless 6.5 or more times as heavy as their partner), so some modes are partly the slab's. The zero-point change is with all of it fixed. The adsorbed list has only modes with over 12% of their kinetic energy on the adsorbate. Modes against the surface are rough, and those under 100 cm⁻¹ aren't listed.", "free_per_cm": [1214, 1086, 669], "adsorbed_per_cm": [1298, 1195, 697, 594, 538, 233, 189, 124], "change_of_zero_point_energy_on_adsorption_eV": 0.09}, "other_relaxed_structures": [{"binding": "Its C is bonded to 1 Al and 1 O of the surface.", "closest_bonds": ["adsorbate C (which had bonds to 2 F) to surface Al (which had bonds to 3 O), 1.96 Å", "adsorbate C (which had bonds to 2 F) to surface O (which had bonds to 3 Al), 1.66 Å"], "energy_from_the_same_zero_eV": -1.38}], "structure": {"about": "In Å, from the slab's nearest atom, with z along the outward normal.", "cell_ang": [[12.576, 0.0, 0.0], [-6.288, 10.891, 0.0], [0.0, 0.0, 24.0]], "adsorbate": ["C -0.18 1.27 1.56", "F 0.76 2.04 2.01", "F -1.31 1.73 2.01"], "nearest_atoms_of_the_slab": ["Al 0.00 0.00 0.00", "O -0.28 1.68 -0.45", "O 2.28 2.09 -0.44", "O -2.92 1.02 -0.43", "O 1.55 -0.54 -0.45", "O 0.67 4.11 -0.44", "O -2.19 3.64 -0.44", "O -1.29 -1.02 -0.44", "Al -1.81 2.11 -1.33", "Al 0.91 2.64 -1.62", "Al 3.59 3.16 -0.32", "Al -0.91 4.72 -0.36"]}}, "orbital_levels_from_the_vacuum_eV": {"about": "A thin slab's edges differ from a thick crystal's, and may be those of either face. An empty level within 1.2 eV of the vacuum is left out.", "r²SCAN+rVV10": {"clean_slab_over_the_whole_zone": {"highest_filled": -6.63, "lowest_empty": -1.29}, "free_adsorbate": {"highest_filled": -7.59, "lowest_empty": -3.33}, "with_the_adsorbate_on_the_mesh": {"highest_filled": -6.54, "lowest_empty": -2.55, "shares_of_those_on_the_adsorbate": [0.0, 0.8]}}, "HSE06": {"clean_slab_over_the_whole_zone": {"highest_filled": -7.37}, "free_adsorbate": {"highest_filled": -8.5, "lowest_empty": -2.8}, "with_the_adsorbate_on_the_mesh": {"highest_filled": -7.25, "lowest_empty": -2.1, "shares_of_those_on_the_adsorbate": [0.0, 0.81]}}}, "runs_below": "They are those on the slab with its adsorbate, and any that ran out of memory. The references' had like inputs, and are left out with their warnings. The first steps were stopped after six on purpose, which the DFT code can call a failure.", "run_times": ["search for poses with the learned potential PET-MAD-S 1.6.0 and D3 (143 atoms): 1,170 s on 16 vCPUs (AMD EPYC).", "r²SCAN+rVV10 first steps from several poses in the DFT code, 3 runs (143 atoms): 156 to 279 s each on 8 vCPUs (AMD EPYC, Intel Xeon).", "r²SCAN+rVV10 relaxation, 4 runs (143 atoms): 37 to 94 s each on 8 vCPUs (AMD EPYC).", "relaxations with a learned potential, and not DFT (143 atoms): 15 s on one shared H100.", "r²SCAN+rVV10 forces at displaced structures, for vibrations, in the DFT code (143 atoms): 483 s on 8 vCPUs (AMD EPYC).", "r²SCAN+rVV10 single point, 3 runs (143 atoms): 90 to 172 s each on 8 vCPUs (AMD EPYC).", "rev-vdW-DF2 and RPBE single points, 2 runs (143 atoms): 31 to 61 s each on 8 vCPUs (AMD EPYC).", "HSE06 single point, 2 runs (143 atoms): 17 to 18 s each on one H200.", "ωB97M-V single point, 2 runs (143 atoms): 15 s each on one H200."]}